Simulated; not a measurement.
{"formula": "Sr2MnAlO5", "space_group": "Ima2", "property": "band gap and magnetic moments under pressure", "method": {"name": "r²SCAN+U (U = 1.7 eV on Mn), from cells of slightly less and more volume with the shape and atoms relaxed, at 0 K", "program": "dft", "known_error": "In our tests of r²SCAN on nine mostly stiff crystals without moments, the gap's dE/d ln V was on average 1.0 eV from the measured one and its dE/dP 7 meV per GPa, though a soft crystal's error per GPa can be many times that, and those tests say nothing of a magnet's slopes."}, "notes": ["The remaining notes are on the crystal's structure and ground state.", "In our tests on oxides, the gap in r²SCAN with a U missed measured ones by 0.5 eV on average, and was about as often too wide as too narrow.", "r²SCAN+U can choose the wrong magnetic order, or give one to a crystal that really has none."], "caution": "Some of these results are doubtful; see the notes after them.", "values": {"gap_slope_with_pressure_meV_per_GPa": null, "gap_slope_with_log_volume_eV": null, "least_direct_gap_slope_with_log_volume_eV": null, "log_moment_slope_with_log_volume": 0.21, "hydrostatic_bulk_modulus_GPa": 129}, "structure": {"cell": {"a": 15.853, "b": 5.549, "c": 5.356}, "sites": [["Sr", "8c", 0.1144, 0.0157, 0], ["Mn", "4a", 0, 0, 0.4969], ["Al", "4b", 0.25, 0.5732, 0.0316], ["O", "4b", 0.25, 0.657, 0.3524], ["O", "8c", 0.0065, 0.7481, 0.248], ["O", "8c", 0.15, 0.0531, 0.4809]], "relaxed_in": "r²SCAN+U (U = 1.7 eV on Mn)", "starting_structure": "a guess, made by putting other elements into another crystal's structure, and relaxing or resizing it with learned potentials"}, "ground_state": {"method": "r²SCAN+U", "program": "dft", "energy_above_hull_meV_per_atom": 3, "band_gap_eV": 1.47, "magnetic_order": "antiferromagnetic"}, "notes_on_the_results": {"notes": ["With 2% less and more volume (steps of 0.02 in ln V), and the shape and atoms relaxed, in the same magnetic order, the pressure changes by +2.71 and −2.46 GPa, which is a bulk modulus of 129 GPa. Each 1% of volume changes a by 0.45%, b by 0.29% and c by 0.27%.", "The r²SCAN+U gap changes by +28 meV when squeezed and by −38 meV when stretched. Those make no single slope. The squeezed side alone gives a dE/d ln V of −1.38 eV and the stretched side −1.92, and neither counts as a result.", "The least direct gap changes by +51 meV when squeezed and by −118 meV when stretched. Those make no single slope. The squeezed side alone gives a dE/d ln V of −2.54 eV and the stretched side −5.92, and neither counts as a result.", "The integral of the spin density's size, which is 0.45 μB per atom, changes by −0.42% when squeezed and by +0.43% when stretched, so d ln m/d ln V is 0.21.", "The remaining notes are on the crystal's structure and ground state.", "Against the structure on which the magnetic orders were first compared, the lowest one's relaxation strains the crystal by up to 2.3% and shifts atoms by up to 0.07 Å."]}, "run_times": {"this_property": ["r²SCAN+U relaxation in a fixed cell, 6 runs (18 atoms, 200 k-points, spin-polarised): from 33 s (2 steps) to 94 s (5 steps) on 16 vCPUs (AMD EPYC), summing to 6.0 min.", "r²SCAN+U single point with band energies, 3 runs (18 atoms, 200 k-points, spin-polarised): from 32 s (bands at 28 k-points) to 47 s (bands at 66 k-points) on 16 vCPUs (AMD EPYC), summing to 1.9 min.", "Together these used 2.1 vCPU-hours."]}}